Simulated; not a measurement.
{"series": "Conductors on both sides of one sheet of graphene", "what_changes": "the conductor, and with it the match of the lattices", "about": "These values are gathered from the members' own records, and the series may have further members that aren't given here. A pair of members is compared in the methods that have both. The methods disagree on it if two put it in opposite orders, each by more than any stated margin, and it's otherwise too close to tell if one is within that margin. Signs are counted likewise. A percentage is null where the mean size is within the margin. Agreement between methods doesn't show that they're right.", "quantities": [{"quantity": "the specific resistance at 300 K, in fΩ m²", "methods_and_checks": [{"for": ["Cu(111)", "Al(111)", "Al-terminated CuAl2(110)", "Al3Sc(111)", "C54 TiSi2(001)", "CoAl(110)", "CoSi(001)", "Ir(111)", "IrAl(110)", "Mo(110)", "MoSi2(110)", "NiAl(110)", "NiSi(010)", "Rh(111)", "RhAl(110)", "Ru(0001)", "Si-terminated CoSi2(111)", "Si-terminated NiSi2(111)", "W(110)", "WSi2(110)"], "about": "Landauer transmission at zero bias between perfect leads, by plane-wave DFT, with every method on one structure. The value is 1/G − (1/G₁ + 1/G₂)/2, where G₁ and G₂ are the ballistic conductances of the two leads alone. This method missed its lab check. On sharp joins of 27 pairs of elemental metals, the main method differed from the resistances measured in cold, mostly sputtered multilayers by a factor of 1.8 on average, with 16 too high, and several off by over threefold. A magnet counted by a quarter of the sum of its two spins' resistances. Without the 4 pairs that mix most in those samples the mean factor was 1.6. Where two pairs' measurements differ by over 75%, it ordered them rightly 83% of the time. Through a layer of h-BN it was many orders of magnitude under the one measurement, whose transferred sheet may not have been in clean contact. We found no usable measurement for a conducting liner, a residue or a compound's join."}, {"for": ["Co(0001)"], "about": "Landauer transmission at zero bias between perfect leads, by plane-wave DFT, with every method on one structure. The value is 1/G − (1/G₁ + 1/G₂)/2, where G₁ and G₂ are the ballistic conductances of the two leads alone. In a magnet each spin's resistance is found alone, and the two are combined in parallel. This method missed its lab check. On sharp joins of 27 pairs of elemental metals, the main method differed from the resistances measured in cold, mostly sputtered multilayers by a factor of 1.8 on average, with 16 too high, and several off by over threefold. A magnet counted by a quarter of the sum of its two spins' resistances. Without the 4 pairs that mix most in those samples the mean factor was 1.6. Where two pairs' measurements differ by over 75%, it ordered them rightly 83% of the time. Through a layer of h-BN it was many orders of magnitude under the one measurement, whose transferred sheet may not have been in clean contact. We found no usable measurement for a conducting liner, a residue or a compound's join."}], "members": [{"member": "Cu(111)", "note": "4:4:4 cells of Cu:C:Cu, with their closest rows (zigzag in the sheet) 0° apart and strains of up to 1.3%.", "r²SCAN": 21.9, "PBEsol": 17.9, "LAK": 26.0}, {"member": "Al(111)", "note": "3:4:3 cells of Al:C:Al, with their closest rows (zigzag in the sheet) 30° apart and strains of up to 0.2%.", "r²SCAN": 53.0, "PBEsol": 43.4, "LAK": 58.7}, {"member": "Al-terminated CuAl2(110)", "note": "1:4:1 cells of CuAl2:C:CuAl2, with their closest rows (zigzag in the sheet) 28° apart and strains of up to 1.3%. In r²SCAN, PBEsol and LAK: a crystal's potential in the slab strays from its bulk's by over 0.15 eV somewhere, so the slab may be too short. Other forms, in r²SCAN: 35.8 (0.01 J/m² higher).", "r²SCAN": 33.1, "PBEsol": 32.1, "LAK": 33.4}, {"member": "Al3Sc(111)", "note": "3:16:3 cells of Al3Sc:C:Al3Sc, with their closest rows (zigzag in the sheet) 30° apart and strains of up to 0.9%.", "r²SCAN": 30.2, "PBEsol": 22.5, "LAK": 39.4}, {"member": "C54 TiSi2(001)", "note": "1:4:1 cells of TiSi2:C:TiSi2, with their closest rows (zigzag in the sheet) 29° apart and strains of up to 1.8%. Other forms, in r²SCAN: 6.61 (0.03 J/m² higher).", "r²SCAN": 8.12, "PBEsol": 7.44, "LAK": 8.47}, {"member": "Co(0001)"}, {"member": "CoAl(110)"}, {"member": "CoSi(001)", "note": "4:15:4 cells of CoSi:C:CoSi, with their closest rows (zigzag in the sheet) 7° apart and strains of up to 1.5%. r²SCAN's resistance is with spin, and with moments of up to 0.9 μB at or near the film. Without spin the same structure has 1040 fΩ m² (27% more), though that slab has about 15 Å of each crystal, k-points that span 57 Å and Fermi–Dirac occupations at 300 K. PBEsol and LDA lost those moments, which may be an artefact of r²SCAN, so the value without spin is the one to compare across methods. In r²SCAN, PBEsol and LDA: a crystal has few channels. In r²SCAN and PBEsol: the program warned of uncompensated moments. In PBEsol and LDA: some or all of the moments that the run started with faded. The largest moment between the leads is 0.9 μB in r²SCAN, 0.0 μB in PBEsol and 0.0 μB in LDA.", "r²SCAN": 817.0, "PBEsol": 772.0, "LDA": 706.0}, {"member": "Ir(111)", "note": "13:16:13 cells of Ir:C:Ir, with their closest rows (zigzag in the sheet) 14° apart and strains of up to 0.2%. The graphene is buckled or distorted, with its atoms 0.3 Å from its crystal's sites on average, and up to 0.5 Å.", "r²SCAN": 2.28, "PBEsol": 2.07, "LAK": 2.6, "PBEsol+SOC": 2.1}, {"member": "IrAl(110)", "note": "4:10:4 cells of IrAl:C:IrAl, with their closest rows (zigzag in the sheet) 6° apart and strains of up to 1.4%.", "r²SCAN": 149.0, "PBEsol": 138.0, "LAK": 149.0, "PBEsol+SOC": 268.0}, {"member": "Mo(110)", "note": "6:8:6 cells of Mo:C:Mo, with their closest rows (zigzag in the sheet) 7° apart and strains of up to 2.3%. The graphene is buckled or distorted, with its atoms 0.4 Å from its crystal's sites on average, and up to 0.6 Å. Other forms, in r²SCAN: 1.83 (0.02 J/m² higher).", "r²SCAN": 2.93, "PBEsol": 2.67, "LAK": 3.12}, {"member": "MoSi2(110)", "note": "4:13:4 cells of MoSi2:C:MoSi2, with their closest rows (zigzag in the sheet) 16° apart and strains of up to 1.1%. In r²SCAN, PBEsol and LAK: a crystal has few channels. ", "r²SCAN": 14.7, "PBEsol": 11.8, "LAK": 16.6}, {"member": "NiAl(110)", "note": "8:18:8 cells of NiAl:C:NiAl, with their closest rows (zigzag in the sheet) 0° apart and strains of up to 1.4%.", "r²SCAN": 33.7, "PBEsol": 32.2, "LAK": 35.2}, {"member": "NiSi(010)", "note": "3:16:3 cells of NiSi:C:NiSi, with their closest rows (zigzag in the sheet) 10° apart and strains of up to 1.9%. In r²SCAN, PBEsol and LAK: a crystal's potential in the slab strays from its bulk's by over 0.15 eV somewhere, so the slab may be too short.", "r²SCAN": 4.69, "PBEsol": 4.2, "LAK": 5.11}, {"member": "Rh(111)", "note": "13:16:13 cells of Rh:C:Rh, with their closest rows (zigzag in the sheet) 14° apart and strains of up to 0.8%. The graphene is buckled or distorted, with its atoms 0.3 Å from its crystal's sites on average, and up to 0.6 Å. Other forms, in r²SCAN: 1.41 (0.01 J/m² higher).", "r²SCAN": 1.55, "PBEsol": 1.44, "LAK": 1.66}, {"member": "RhAl(110)", "note": "5:12:5 cells of RhAl:C:RhAl, with their closest rows (zigzag in the sheet) 5° apart and strains of up to 0.6%.", "r²SCAN": 103.0, "PBEsol": 83.0, "LAK": 125.0}, {"member": "Ru(0001)", "note": "13:16:13 cells of Ru:C:Ru, with their closest rows (zigzag in the sheet) 14° apart and strains of up to 0.5%. The graphene is buckled or distorted, with its atoms 0.3 Å from its crystal's sites on average, and up to 0.5 Å.", "r²SCAN": 2.42, "PBEsol": 2.24, "LAK": 2.63}, {"member": "Si-terminated CoSi2(111)", "note": "3:7:3 cells of CoSi2:C:CoSi2, with their closest rows (zigzag in the sheet) 11° apart and strains of up to 0.0%.", "r²SCAN": 27.3, "PBEsol": 22.9, "LAK": 30.8}, {"member": "Si-terminated NiSi2(111)", "note": "3:7:3 cells of NiSi2:C:NiSi2, with their closest rows (zigzag in the sheet) 11° apart and strains of up to 0.7%. In r²SCAN, PBEsol and LAK: under 1% of the channels pass, so this is tunnelling, for which the method gives only trends and orders of magnitude. Other forms, in r²SCAN: 217 (0.01 J/m² higher).", "r²SCAN": 230.0, "PBEsol": 172.0, "LAK": 298.0}, {"member": "W(110)", "note": "8:11:8 cells of W:C:W, with their closest rows (zigzag in the sheet) 11° apart and strains of up to 2.0%. The graphene is buckled or distorted, with its atoms 0.4 Å from its crystal's sites on average, and up to 0.6 Å. Other forms, in r²SCAN: 2.67 (0.00 J/m² higher).", "r²SCAN": 2.94, "PBEsol": 2.51, "LAK": 3.38, "PBEsol+SOC": 3.0}, {"member": "WSi2(110)", "note": "4:13:4 cells of WSi2:C:WSi2, with their closest rows (zigzag in the sheet) 16° apart and strains of up to 1.2%. In r²SCAN, PBEsol, LAK and PBEsol+SOC: a crystal has few channels. ", "r²SCAN": 31.0, "PBEsol": 24.8, "LAK": 37.2, "PBEsol+SOC": 29.5}]}, {"quantity": "the work of adhesion (the least, where several interfaces were parted), in J/m²", "methods_and_checks": ["Plane-wave DFT, at 0 K, with the other methods as single points. Works of adhesion missed our lab check, on 12 similar pairs, nearly all with Cu. Clean cells at 0 K differed from the measurements, most of which were made hot, by 99% of their size on average (10 too high)."], "members": [{"member": "Cu(111)", "note": "4:4:4 cells of Cu:C:Cu, with their closest rows (zigzag in the sheet) 0° apart and strains of up to 1.3%.", "r²SCAN+rVV10": 0.52, "rev-vdW-DF2": 0.4, "vdW-DF-cx": 0.48}, {"member": "Al(111)", "note": "3:4:3 cells of Al:C:Al, with their closest rows (zigzag in the sheet) 30° apart and strains of up to 0.2%.", "r²SCAN+rVV10": 0.35, "rev-vdW-DF2": 0.35, "vdW-DF-cx": 0.38}, {"member": "Al-terminated CuAl2(110)", "note": "1:4:1 cells of CuAl2:C:CuAl2, with their closest rows (zigzag in the sheet) 28° apart and strains of up to 1.3%.", "r²SCAN+rVV10": 0.41, "rev-vdW-DF2": 0.38, "vdW-DF-cx": 0.42}, {"member": "Al3Sc(111)", "note": "3:16:3 cells of Al3Sc:C:Al3Sc, with their closest rows (zigzag in the sheet) 30° apart and strains of up to 0.9%.", "r²SCAN+rVV10": 0.34, "rev-vdW-DF2": 0.35, "vdW-DF-cx": 0.38}, {"member": "C54 TiSi2(001)", "note": "1:4:1 cells of TiSi2:C:TiSi2, with their closest rows (zigzag in the sheet) 29° apart and strains of up to 1.8%.", "r²SCAN+rVV10": 0.49, "rev-vdW-DF2": 0.54, "vdW-DF-cx": 0.64}, {"member": "Co(0001)"}, {"member": "CoAl(110)"}, {"member": "CoSi(001)", "note": "4:15:4 cells of CoSi:C:CoSi, with their closest rows (zigzag in the sheet) 7° apart and strains of up to 1.5%.", "r²SCAN+rVV10": 0.46, "rev-vdW-DF2": 0.43, "vdW-DF-cx": 0.48}, {"member": "Ir(111)", "note": "13:16:13 cells of Ir:C:Ir, with their closest rows (zigzag in the sheet) 14° apart and strains of up to 0.2%. The graphene is buckled or distorted, with its atoms 0.3 Å from its crystal's sites on average, and up to 0.5 Å.", "r²SCAN+rVV10": 1.11, "rev-vdW-DF2": 0.91, "vdW-DF-cx": 1.35}, {"member": "IrAl(110)", "note": "4:10:4 cells of IrAl:C:IrAl, with their closest rows (zigzag in the sheet) 6° apart and strains of up to 1.4%.", "r²SCAN+rVV10": 0.45, "rev-vdW-DF2": 0.38, "vdW-DF-cx": 0.42}, {"member": "Mo(110)", "note": "6:8:6 cells of Mo:C:Mo, with their closest rows (zigzag in the sheet) 7° apart and strains of up to 2.3%. The graphene is buckled or distorted, with its atoms 0.4 Å from its crystal's sites on average, and up to 0.6 Å.", "r²SCAN+rVV10": 1.46, "rev-vdW-DF2": 1.32, "vdW-DF-cx": 1.5}, {"member": "MoSi2(110)", "note": "4:13:4 cells of MoSi2:C:MoSi2, with their closest rows (zigzag in the sheet) 16° apart and strains of up to 1.1%.", "r²SCAN+rVV10": 0.5, "rev-vdW-DF2": 0.47, "vdW-DF-cx": 0.55}, {"member": "NiAl(110)", "note": "8:18:8 cells of NiAl:C:NiAl, with their closest rows (zigzag in the sheet) 0° apart and strains of up to 1.4%.", "r²SCAN+rVV10": 0.39, "rev-vdW-DF2": 0.35, "vdW-DF-cx": 0.39}, {"member": "NiSi(010)", "note": "3:16:3 cells of NiSi:C:NiSi, with their closest rows (zigzag in the sheet) 10° apart and strains of up to 1.9%.", "r²SCAN+rVV10": 0.45, "rev-vdW-DF2": 0.35, "vdW-DF-cx": 0.57}, {"member": "Rh(111)", "note": "13:16:13 cells of Rh:C:Rh, with their closest rows (zigzag in the sheet) 14° apart and strains of up to 0.8%. The graphene is buckled or distorted, with its atoms 0.3 Å from its crystal's sites on average, and up to 0.6 Å.", "r²SCAN+rVV10": 1.41, "rev-vdW-DF2": 1.23, "vdW-DF-cx": 1.49}, {"member": "RhAl(110)", "note": "5:12:5 cells of RhAl:C:RhAl, with their closest rows (zigzag in the sheet) 5° apart and strains of up to 0.6%.", "r²SCAN+rVV10": 0.45, "rev-vdW-DF2": 0.38, "vdW-DF-cx": 0.43}, {"member": "Ru(0001)", "note": "13:16:13 cells of Ru:C:Ru, with their closest rows (zigzag in the sheet) 14° apart and strains of up to 0.5%. The graphene is buckled or distorted, with its atoms 0.3 Å from its crystal's sites on average, and up to 0.5 Å.", "r²SCAN+rVV10": 1.39, "rev-vdW-DF2": 1.2, "vdW-DF-cx": 1.44}, {"member": "Si-terminated CoSi2(111)", "note": "3:7:3 cells of CoSi2:C:CoSi2, with their closest rows (zigzag in the sheet) 11° apart and strains of up to 0.0%.", "r²SCAN+rVV10": 0.4, "rev-vdW-DF2": 0.35, "vdW-DF-cx": 0.39}, {"member": "Si-terminated NiSi2(111)", "note": "3:7:3 cells of NiSi2:C:NiSi2, with their closest rows (zigzag in the sheet) 11° apart and strains of up to 0.7%.", "r²SCAN+rVV10": 0.38, "rev-vdW-DF2": 0.34, "vdW-DF-cx": 0.38}, {"member": "W(110)", "note": "8:11:8 cells of W:C:W, with their closest rows (zigzag in the sheet) 11° apart and strains of up to 2.0%. The graphene is buckled or distorted, with its atoms 0.4 Å from its crystal's sites on average, and up to 0.6 Å.", "r²SCAN+rVV10": 1.39, "rev-vdW-DF2": 1.21, "vdW-DF-cx": 1.44}, {"member": "WSi2(110)", "note": "4:13:4 cells of WSi2:C:WSi2, with their closest rows (zigzag in the sheet) 16° apart and strains of up to 1.2%.", "r²SCAN+rVV10": 0.5, "rev-vdW-DF2": 0.45, "vdW-DF-cx": 0.51}]}]}